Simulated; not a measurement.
{"formula": "Fr2NbAtBr5", "space_group": "I4mm", "property": "refractive index and optical absorption", "method": {"name": "r²SCAN+rVV10 by independent particles, moved to HSE06's gap, without excitons, local fields, phonons or spin–orbit coupling", "program": "dft", "known_error": "Our tests don't cover a spectrum that fails its checks."}, "notes": ["Coordinates of k are in the reciprocal axes of the conventional cell.", "The remaining notes are on the crystal's structure and ground state.", "Nearly all the compounds of At and Fr from which the hull is built are copies of like elements' compounds, so a missing competing phase is likelier than usual.", "Spin–orbit coupling, left out unless a result names it, is strong in At. In our r²SCAN tests it raised four astatides' formation energies by 0.2 eV per At atom, lowered KAtF₄'s by as much, and narrowed the astatides' gaps by up to 0.9 eV.", "Without a U, the gap in r²SCAN+rVV10 of a compound with moments on an open d shell can be several times too narrow.", "r²SCAN+rVV10 can choose the wrong magnetic order, or give one to a crystal that really has none."], "caution": "Some of these results are doubtful; see the notes after them.", "values": {"refractive_index_at_589_nm": null, "onset_of_direct_absorption_at_1_per_μm_eV": null}, "structure": {"cell": {"a": 7.855, "c": 10.919}, "sites": [["Fr", "4b", 0, 0.5, 0], ["Nb", "2a", 0, 0, 0.2494], ["At", "2a", 0, 0, 0.5161], ["Br", "2a", 0, 0, 0.0107], ["Br", "8c", 0.2323, 0.2323, 0.2517]], "relaxed_in": "r²SCAN+rVV10", "starting_structure": "a guess, made by putting other elements into another crystal's structure, with its cell estimated from like compounds, by learned potentials and a fit to DFT's volumes"}, "ground_state": {"method": "r²SCAN+rVV10", "program": "dft", "energy_above_hull_meV_per_atom": 11, "magnetic_order": "ferromagnetic"}, "notes_on_the_results": {"notes": ["The unshifted direct gap is under 0.15 eV. The dipoles grow as one over that gap, and a shift doesn't shrink them, so the absorption near the edge can be far too high. So none of the figures in these notes is given as a value.", "Optical spectrum by independent particles, in the DFT code with r²SCAN+rVV10, without excitons, local fields, phonons or spin–orbit coupling. Every transition is moved up by 1.02 eV, which makes the least direct gap 1.16 eV, as in HSE06. That is also its band gap.", "The transition across r²SCAN+rVV10's least direct gap, at the zone-boundary point k = (0, 0, 1), is forbidden or nearly so: its Kane energy 2|p|²/m is under 0.01 eV. The first one at that point whose mean Kane energy is 1 eV or more lies 2.53 eV higher.", "Averaged over polarisations, absorption reaches 1 per μm (10⁴ cm⁻¹) at 1.53 eV, which is 0.37 eV above the band gap of 1.16 eV, and 10 per μm at 1.61 eV. At 589 nm (2.10 eV) there is none. Direct absorption that is under 1 per μm, but can still matter in a thick piece, begins at the least direct gap of 1.16 eV.", "The polarisations' onsets lie close together: their spread, from where one reaches 1 per μm to where all do, is 0.07 eV.", "Up to 8 eV, the mean ε₂, smoothed by 0.1 eV, has peaks of 2.6 at 1.7 eV, 2.9 at 4.0 eV and 3.0 at 5.7 eV.", "With the ions held, the mean permittivity is 4.35 in the static limit, for a long-wave index of 2.09 and a birefringence of 0.087. At 589 nm the mean refractive index is 2.03 (2.02 across c and 2.04 along c), with a birefringence of 0.023. That photon's energy lies above the direct gap, so the index there is the real part of a complex one, and can change fast with the wavelength. The mean index rises by 0.3852 from 656 to 486 nm, for an Abbe number of 2.7, which doesn't count, since the crystal absorbs at or near those wavelengths.", "Sunlight (AM1.5G) offers 41.8 mA/cm² above the band gap of 1.16 eV, of which a film 500 nm thick on a mirror, with no reflection at its front, absorbs 18.3. With only the radiative loss of a perfect absorber with that gap, the film's efficiency would be 14.3%.", "The shift exceeds the gap that it corrects, so the strength of the absorption near the edge is uncertain. In a magnet one shift for all transitions is crude, and those within an ion's own shell, which colour many such crystals, are missing. Its magnetic order, with its orbitals, has less symmetry than the given structure, and so adds to any difference between polarisations. Domains, or warmth, would average that part out. With At, spin–orbit coupling could lower the edge by anything from almost nothing to about 1.2 eV, and no value from this spectrum is corrected for that. If p, d or f levels of At form a band edge, spin–orbit coupling mixes them, which can brighten a weak or forbidden transition, though not one that parity forbids.", "The order of its spins splits polarisations that the given structure makes alike, so the spread of the onsets is unsure, and the birefringence may owe something to that order.", "The remaining notes are on the crystal's structure and ground state.", "A distortion to a lower symmetry shifts atoms by up to 0.02 Å, which is averaged out in the structure that is given."]}, "run_times": {"this_property": ["HSE06 single point with band energies (9 atoms, 3×3×3 k-mesh, bands at 5 k-points, spin-polarised): 60 s on 32 vCPUs (Intel Xeon).", "r²SCAN+rVV10 single point with independent-particle optics, 2 runs (9 atoms, 5×5×5 k-mesh, spin-polarised): 61 s (1 k-point for the optics, 18 empty bands) and 7.7 min (63 empty bands, k·p interpolation between the k-points) on 16 vCPUs (Intel Xeon).", "Together these used 2.9 vCPU-hours."]}}